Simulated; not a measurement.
{"material": "amorphous SiO₂/largely crystalline HfO₂ with an oxide layer of 75% Y and 25% Lu", "family": "dipole layers between amorphous silica and largely crystalline hafnia", "design": {"dopant": "Y", "codopant": "Lu", "share": 25}, "added_cations_1e14_per_cm2": {"Lu": 1.81, "Y": 5.44}, "method": "Learned potentials made this structure. NEP89 quenched the two films, and PET-MAD relaxed them, and then, with every mass set to 25 u, melted the middle of the stack at 5000 K, held it at 3200 K for 4.5 ps, cooled it to 1400 K in 9 ps and then to 100 K, and relaxed it. r²SCAN at 500 eV (PAW, Γ point, dipole correction) then relaxed it for up to 12 steps, towards 0.12 eV/Å. Atoms tagged 0 stayed where the potentials put them, and those tagged 2 moved as one body. The undoped stacks' and crystalline oxides' values were calculated beforehand in the DFT code, with the same PAW files. A threshold shift is the vacuum step of a blank, which is the same stack with a layer of HfO₂, less this stack's.", "check_against_measurements": "This method missed its check: for six elements, differences between mean shifts were 0.32 V off, where 0.25 was allowed and predicting no change gives 0.44. That supports a large change's direction, and not its size. The other quantities are unchecked. No measured shift was compared for Lu. Measured with Y alone, in other stacks: −0.14 V for 0.1 nm of its oxide, and −0.22 V for 0.7 nm (Zheng et al., IEEE Transactions on Electron Devices, 2022).", "limits": "There is no silicon channel, gate metal or fixed charge, and the layer was put at the interface by hand. The potentials have no explicit long-range electrostatics. PET-MAD's energies favour large dipoles more than r²SCAN's do, so it probably exaggerates differences between layers. The slab's free faces can set its gap. The melt's height is fixed by an assumed volume for each oxide, which the added thickness mostly repeats.", "note": "This is one small glass. Its step scatters from glass to glass by 0.6 to 1.2 V, depending on the layer, so only the mean of many is a prediction. A state's shares are as the DFT code divides it among the atoms, and another division would give other shares.", "zero_of_the_shifts": "The blank only adds HfO₂ to HfO₂, which should shift nothing, yet its vacuum step lies 0.26 ± 0.05 V from that of the stack with no layer, for an unknown cause. So the zero of these shifts is unsure by about that much, and those from the blank were mostly more negative than the measured ones.", "threshold_shift_of_all_cells_V": {"mean": -0.288, "standard_error": 0.077, "cells": 128, "mean_from_the_stack_with_no_layer": -0.024}, "r2SCAN": {"vacuum_step_hafnia_less_silica_eV": -1.25, "slab_gap_eV": 4.262, "highest_filled_state_shares": {"Si": 0.01, "O": 0.93, "Hf": 0.01, "Y": 0.02, "Lu": 0.02}, "lowest_empty_state_shares": {"Si": 0.0, "O": 0.39, "Hf": 0.61, "Y": 0.0, "Lu": 0.0}, "threshold_shift_V": -0.529, "largest_force_left_eV_per_angstrom": 0.1, "dopants": {"Lu": {"effective_coordination_number": 4.95, "oxygen_bond_angstrom": 2.215, "share_of_its_oxygens_on_Si": 0.75, "share_of_its_oxygens_on_Hf": 0.17}, "Y": {"effective_coordination_number": 5.16, "oxygen_bond_angstrom": 2.264, "share_of_its_oxygens_on_Si": 0.67, "share_of_its_oxygens_on_Hf": 0.37}}, "Si_O_Si_bridges": 38, "oxygens_on_one_Si": 19, "O_O_bonds": 0}, "structure_from_the_learned_potentials": {"cell_angstrom": [10.5, 10.5, 29.0], "elements": "Si O O Si O O O O O O O O O O Si O O O O Si O Si O Si O O O Si O O Si O Si Si O O O O O Si O O Si Si Si Si Si O O O O O O Si Si O O O Si Si Si Si O O O O O O Si Si O O O O O Hf O O Hf Hf O O O Hf Hf O Hf O Hf O O Hf O O O O O O O O O O Hf Hf O Hf O Hf Hf Hf O O Hf O O O O O O O O Hf O O O O O O Hf O O Hf O Hf Hf O Hf O Hf Hf Hf O O O O O Y O Y O Y O O Lu O O O Y O O O Y Lu Y", "tags": "01100000110010110111111101010010011001101110101111100110110000110000011012222112121222122211122222122121112111112111221112112121122211112221212211111111111111111111", "positions_angstrom": [[5.218, 5.362, 7.86], [2.542, 2.455, 15.869], [8.394, 3.721, 9.349], [4.324, 3.213, 5.971], [1.137, 1.319, 5.787], [6.629, 0.207, 5.989], [0.399, 10.289, 7.941], [4.559, 6.758, 7.301], [0.486, 4.57, 9.388], [10.278, 3.703, 16.374], [2.836, 3.386, 5.329], [2.194, 7.564, 6.517], [0.887, 8.828, 10.007], [7.838, 1.337, 8.106], [1.118, 3.107, 9.102], [8.931, 6.098, 9.997], [4.456, 1.588, 6.1], [9.17, 0.654, 12.939], [4.04, 7.794, 14.816], [10.347, 4.863, 15.291], [5.445, 5.345, 9.425], [4.128, 10.079, 9.206], [2.122, 2.892, 10.358], [5.139, 0.172, 11.961], [0.028, 6.51, 5.368], [8.459, 1.229, 10.524], [10.154, 7.907, 7.522], [8.613, 7.595, 10.783], [5.563, 3.87, 5.095], [4.366, 4.037, 7.393], [8.988, 0.427, 14.62], [4.326, 9.26, 6.148], [7.028, 4.199, 5.797], [9.475, 4.975, 8.991], [8.914, 8.726, 9.597], [3.38, 8.829, 8.513], [7.637, 2.713, 6.005], [3.042, 0.696, 9.601], [6.634, 0.614, 12.235], [1.472, 2.885, 6.065], [4.227, 1.681, 11.804], [4.911, 9.828, 10.617], [3.499, 9.201, 14.262], [0.607, 7.782, 6.198], [2.721, 3.817, 14.996], [0.201, 0.11, 6.32], [8.039, 1.443, 12.054], [4.55, 9.882, 13.212], [7.855, 3.011, 12.309], [5.489, 4.14, 12.44], [1.997, 8.814, 13.724], [1.792, 2.91, 7.657], [9.182, 0.542, 6.008], [4.582, 2.974, 13.026], [8.742, 2.09, 9.215], [9.522, 5.233, 7.418], [5.371, 2.268, 14.236], [3.101, 3.431, 13.449], [10.381, 8.952, 8.754], [7.81, 1.194, 6.505], [5.103, 0.162, 6.541], [3.623, 8.076, 7.087], [10.342, 2.097, 9.04], [9.176, 4.754, 14.201], [5.194, 0.178, 8.149], [0.514, 9.245, 5.484], [6.644, 5.122, 7.092], [0.252, 3.848, 5.592], [9.777, 5.136, 5.831], [2.654, 1.492, 10.949], [1.744, 0.733, 11.959], [8.309, 4.967, 5.109], [5.757, 2.433, 17.299], [5.377, 8.469, 22.08], [5.378, 5.75, 21.896], [1.881, 7.005, 23.478], [1.88, 5.751, 21.896], [8.725, 2.184, 18.242], [8.723, 5.93, 19.802], [5.375, 1.749, 23.469], [7.121, 9.864, 20.217], [3.626, 0.456, 23.834], [3.715, 9.808, 20.225], [7.126, 9.587, 22.366], [0.128, 4.342, 22.384], [1.875, 3.224, 22.087], [3.301, 8.325, 18.694], [7.124, 2.896, 23.904], [8.874, 1.749, 23.472], [8.877, 3.228, 22.091], [1.12, 1.678, 17.872], [1.588, 0.545, 16.27], [0.088, 2.025, 20.056], [7.126, 8.151, 23.9], [1.871, 0.501, 21.883], [8.881, 5.756, 21.902], [8.874, 0.502, 21.883], [1.879, 8.471, 22.08], [9.508, 7.868, 12.108], [0.125, 2.896, 23.905], [5.376, 0.498, 21.882], [9.138, 7.464, 18.576], [3.627, 4.339, 22.376], [1.79, 0.866, 19.717], [0.061, 4.854, 20.178], [5.343, 6.051, 19.815], [3.629, 8.153, 23.899], [1.973, 5.684, 19.81], [7.092, 3.382, 18.539], [10.445, 3.386, 18.348], [7.085, 7.135, 19.95], [3.7, 4.536, 20.168], [5.378, 7.003, 23.479], [0.774, 8.991, 16.4], [3.858, 4.626, 15.811], [0.126, 9.932, 20.106], [7.124, 0.455, 23.839], [3.63, 5.708, 23.851], [3.033, 7.078, 17.144], [1.33, 7.485, 19.122], [8.807, 9.976, 18.182], [3.628, 9.588, 22.362], [7.069, 4.602, 20.262], [5.533, 4.918, 18.122], [7.128, 5.708, 23.856], [5.781, 10.2, 17.934], [8.878, 8.474, 22.088], [1.461, 4.888, 14.801], [8.807, 0.798, 19.74], [5.378, 3.223, 22.084], [0.135, 5.709, 23.859], [1.874, 1.749, 23.471], [8.687, 4.682, 18.267], [5.333, 0.592, 19.705], [7.185, 8.562, 18.397], [7.09, 7.765, 16.564], [0.129, 9.59, 22.364], [0.122, 0.454, 23.839], [8.88, 7.006, 23.484], [0.054, 8.843, 18.288], [7.127, 4.342, 22.381], [2.07, 9.966, 18.216], [3.625, 2.897, 23.9], [0.132, 8.152, 23.898], [8.499, 9.417, 14.803], [6.698, 5.647, 14.853], [3.733, 3.491, 17.851], [3.563, 7.016, 20.173], [6.814, 5.08, 10.946], [10.249, 6.456, 15.741], [8.306, 7.194, 14.82], [3.642, 1.749, 19.311], [10.484, 0.769, 15.17], [1.764, 7.282, 15.507], [1.765, 4.429, 18.257], [6.888, 1.911, 19.912], [3.429, 10.318, 15.487], [0.556, 9.422, 12.042], [7.135, 7.19, 11.284], [5.23, 7.654, 18.406], [7.83, 1.506, 15.092], [5.193, 6.476, 16.257], [7.29, 3.687, 14.264], [5.839, 0.813, 15.921]]}, "structure_after_r2SCAN": {"cell_angstrom": [10.5, 10.5, 29.0], "elements": "Si O O Si O O O O O O O O O O Si O O O O Si O Si O Si O O O Si O O Si O Si Si O O O O O Si O O Si Si Si Si Si O O O O O O Si Si O O O Si Si Si Si O O O O O O Si Si O O O O O Hf O O Hf Hf O O O Hf Hf O Hf O Hf O O Hf O O O O O O O O O O Hf Hf O Hf O Hf Hf Hf O O Hf O O O O O O O O Hf O O O O O O Hf O O Hf O Hf Hf O Hf O Hf Hf Hf O O O O O Y O Y O Y O O Lu O O O Y O O O Y Lu Y", "tags": "01100000110010110111111101010010011001101110101111100110110000110000011012222112121222122211122222122121112111112111221112112121122211112221212211111111111111111111", "positions_angstrom": [[5.218, 5.362, 7.86], [2.209, 2.493, 15.543], [8.38, 3.74, 9.334], [4.324, 3.213, 5.971], [1.137, 1.319, 5.787], [6.629, 0.207, 5.989], [0.399, 10.289, 7.941], [4.559, 6.758, 7.301], [0.47, 4.614, 9.388], [9.807, 3.777, 16.02], [2.836, 3.386, 5.329], [2.194, 7.564, 6.517], [0.884, 8.848, 9.997], [7.838, 1.337, 8.106], [1.102, 3.159, 9.079], [8.902, 6.132, 9.967], [4.456, 1.588, 6.1], [9.034, 0.675, 12.861], [3.783, 7.825, 14.599], [10.02, 4.934, 14.942], [5.447, 5.354, 9.42], [4.087, 10.102, 9.181], [2.126, 2.958, 10.308], [5.036, 0.22, 11.918], [0.028, 6.51, 5.368], [8.475, 1.22, 10.477], [10.154, 7.907, 7.522], [8.596, 7.597, 10.791], [5.563, 3.87, 5.095], [4.366, 4.037, 7.393], [8.721, 0.445, 14.514], [4.326, 9.26, 6.148], [7.028, 4.199, 5.797], [9.456, 4.994, 8.99], [8.91, 8.743, 9.614], [3.38, 8.829, 8.513], [7.637, 2.713, 6.005], [2.999, 0.737, 9.512], [6.541, 0.633, 12.124], [1.472, 2.885, 6.065], [4.148, 1.713, 11.7], [4.793, 9.822, 10.619], [3.306, 9.276, 14.138], [0.607, 7.782, 6.198], [2.407, 3.863, 14.693], [0.201, 0.11, 6.32], [7.934, 1.465, 11.957], [4.472, 9.996, 13.224], [7.715, 3.023, 12.185], [5.373, 4.175, 12.328], [1.805, 8.979, 13.568], [1.792, 2.91, 7.657], [9.182, 0.542, 6.008], [4.412, 3.047, 12.879], [8.741, 2.115, 9.19], [9.522, 5.233, 7.418], [5.138, 2.336, 14.11], [2.9, 3.504, 13.17], [10.381, 8.952, 8.754], [7.81, 1.194, 6.505], [5.103, 0.162, 6.541], [3.623, 8.076, 7.087], [10.337, 2.137, 9.01], [8.885, 4.902, 13.801], [5.194, 0.178, 8.149], [0.514, 9.245, 5.484], [6.644, 5.122, 7.092], [0.252, 3.848, 5.592], [9.777, 5.136, 5.831], [2.599, 1.529, 10.857], [1.651, 0.807, 11.856], [8.309, 4.967, 5.109], [5.337, 2.436, 17.079], [4.949, 8.532, 21.771], [4.95, 5.813, 21.587], [1.452, 7.068, 23.168], [1.451, 5.814, 21.587], [8.314, 2.242, 17.931], [8.308, 5.974, 19.496], [4.947, 1.812, 23.16], [6.711, 9.918, 19.924], [3.197, 0.519, 23.525], [3.317, 9.865, 19.926], [6.698, 9.65, 22.057], [-0.301, 4.405, 22.074], [1.446, 3.288, 21.778], [2.912, 8.39, 18.398], [6.696, 2.96, 23.594], [8.446, 1.812, 23.163], [8.449, 3.291, 21.782], [0.821, 1.825, 17.599], [1.334, 0.611, 16.07], [-0.344, 2.1, 19.736], [6.698, 8.214, 23.591], [1.442, 0.564, 21.574], [8.453, 5.819, 21.593], [8.446, 0.566, 21.574], [1.451, 8.534, 21.77], [9.484, 7.876, 12.113], [-0.304, 2.959, 23.596], [4.947, 0.562, 21.573], [8.754, 7.533, 18.329], [3.199, 4.402, 22.067], [1.374, 0.956, 19.445], [-0.359, 4.911, 19.859], [4.922, 6.11, 19.52], [3.2, 8.216, 23.589], [1.547, 5.764, 19.487], [6.675, 3.428, 18.261], [10.032, 3.461, 18.016], [6.675, 7.174, 19.658], [3.261, 4.603, 19.847], [4.95, 7.066, 23.17], [0.468, 9.02, 16.134], [3.489, 4.693, 15.546], [-0.283, 10.004, 19.797], [6.696, 0.518, 23.53], [3.202, 5.771, 23.542], [2.657, 7.104, 16.887], [0.933, 7.575, 18.826], [8.402, 10.041, 17.875], [3.2, 9.651, 22.053], [6.653, 4.654, 19.965], [5.122, 4.953, 17.847], [6.7, 5.771, 23.547], [5.38, 10.23, 17.68], [8.45, 8.537, 21.779], [1.122, 4.887, 14.467], [8.393, 0.86, 19.433], [4.949, 3.287, 21.775], [-0.293, 5.772, 23.55], [1.446, 1.812, 23.161], [8.252, 4.747, 17.948], [4.922, 0.665, 19.418], [6.792, 8.604, 18.128], [6.733, 7.835, 16.29], [-0.299, 9.653, 22.055], [-0.306, 0.518, 23.53], [8.452, 7.069, 23.175], [-0.345, 8.907, 17.982], [6.698, 4.405, 22.072], [1.671, 10.063, 17.95], [3.197, 2.96, 23.591], [-0.296, 8.215, 23.589], [8.205, 9.447, 14.636], [6.447, 5.616, 14.74], [3.308, 3.541, 17.58], [3.147, 7.081, 19.873], [6.807, 5.07, 10.942], [9.937, 6.504, 15.447], [7.984, 7.241, 14.517], [3.239, 1.824, 19.069], [10.177, 0.831, 15.096], [1.444, 7.35, 15.227], [1.33, 4.524, 17.92], [6.497, 1.965, 19.641], [3.214, 10.354, 15.387], [0.373, 9.566, 11.957], [7.141, 7.177, 11.358], [4.838, 7.702, 18.12], [7.558, 1.53, 14.924], [4.877, 6.489, 16.024], [7.101, 3.69, 14.158], [5.534, 0.803, 15.706]]}, "run_times": ["melt and quench of 2 cells with the learned potential PET-MAD, 64 runs (164 atoms): 2,551 to 5,134 s each on 4 vCPUs (AMD EPYC, Intel Xeon).", "r²SCAN relaxation, 128 runs (164 atoms): 140 to 786 s each on 16 vCPUs (AMD EPYC, Intel Xeon).", "HSE06 single point, 4 runs (164 atoms): 558 to 772 s each on 16 vCPUs (AMD EPYC)."]}